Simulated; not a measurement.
{"formula": "SrCu3Sn4O12", "space_group": "Im-3", "property": "phonon spectrum", "method": {"name": "harmonic phonons by finite displacements in r²SCAN", "program": "The DFT code for the forces and phonopy 4.13 for the interpolation, with our own scripts for the force constants and sums", "known_error": "In our tests of r²SCAN on magnetic insulators, mostly with a U, the highest optical frequency at Γ, without any longitudinal shift, was typically 1% from the measured one and at worst 35% (17 crystals), and the entropy, which lacks the spins' part, up to 22% too low (4)."}, "notes": ["The force constants are from frozen waves at 3 distinct wavevectors, on a superlattice that is at least 13 Å across.", "The LO–TO splitting is from Born charges and ε∞ found by perturbation theory with PBEsol+U, on the crystal as relaxed in PBEsol+U, with a U of 7 eV on Cu, so the longitudinal modes and the highest frequency are less sure than the rest.", "The optical frequencies at Γ are without the shift of the longitudinal modes.", "The sums over the modes are given whether or not the crystal survives to each temperature, and leave out anharmonicity, thermal expansion and the spins' part.", "An instability between the calculated wavevectors could be missed, as could a weak one to a uniform strain.", "The Debye temperature is that of a Debye spectrum with the same mean frequency, and can lie far from the usual one, which rests on the sound waves.", "The dispersion's lines are in the reciprocal axes of the conventional cell, and run from Γ up to the wave that doubles the primitive cell. A point with * is interpolated, which is least sure for the lowest branches, and can make a real mode imaginary. At ζ = 0 the longitudinal modes have their shift for that direction.", "The values leave out spin–orbit coupling.", "The remaining notes are on the crystal's structure and ground state.", "r²SCAN can choose the wrong magnetic order, or give one to a crystal that really has none."], "caution": "The crystal's structure or ground state is in some doubt; see the notes after the results.", "values": {"has_imaginary_modes": false, "highest_frequency_cm-1": 697, "optical_frequencies_at_gamma_cm-1": [119, 119, 119, 132, 132, 132, 132, 132, 153, 168, 168, 168, 195, 195, 195, 219, 219, 219, 254, 254, 254, 264, 264, 264, 296, 296, 311, 311, 311, 342, 342, 342, 405, 405, 405, 410, 487, 487, 487, 500, 500, 500, 503, 503, 503, 504, 569, 569, 586, 604, 604, 636, 636, 636, 677, 677, 677], "highest_longitudinal_frequency_at_gamma_cm-1": 692, "frequencies_at_zone_boundary_cm-1": {"N": [95, 96, 105, 108, 125, 128, 135, 147, 151, 160, 160, 163, 170, 184, 187, 194, 196, 196, 197, 211, 217, 233, 236, 241, 244, 254, 270, 294, 299, 300, 310, 322, 322, 332, 362, 406, 414, 418, 432, 462, 465, 482, 485, 494, 519, 535, 543, 543, 565, 566, 567, 569, 588, 593, 607, 617, 684, 686, 691, 694], "H": [110, 110, 110, 121, 121, 121, 148, 148, 148, 150, 150, 150, 185, 185, 185, 200, 200, 200, 214, 214, 214, 240, 242, 242, 251, 251, 251, 272, 272, 272, 327, 327, 327, 353, 353, 405, 405, 405, 429, 452, 452, 452, 504, 504, 521, 521, 521, 542, 582, 582, 591, 591, 591, 618, 618, 618, 666, 666, 666, 696]}, "dispersion_cm-1": {"(ζ, 0, 0)": {"ζ = 0": [0, 0, 0, 119, 119, 119, 132, 132, 132, 132, 138, 153, 167, 167, 168, 195, 195, 195, 219, 219, 219, 254, 254, 263, 264, 264, 277, 296, 296, 311, 311, 313, 342, 342, 375, 405, 405, 405, 410, 487, 487, 498, 500, 500, 503, 503, 503, 504, 558, 569, 569, 586, 604, 604, 636, 636, 677, 677, 677, 692], "ζ = 1/2*": [73, 75, 122, 124, 129, 129, 130, 137, 137, 145, 156, 168, 169, 169, 179, 182, 197, 203, 212, 214, 223, 229, 236, 255, 258, 261, 264, 288, 293, 297, 306, 329, 330, 335, 366, 401, 408, 418, 420, 460, 476, 477, 497, 500, 504, 512, 547, 549, 557, 562, 572, 575, 592, 610, 614, 627, 677, 681, 683, 690], "ζ = 1": [110, 110, 110, 121, 121, 121, 148, 148, 148, 150, 150, 150, 185, 185, 185, 200, 200, 200, 214, 214, 214, 240, 242, 242, 251, 251, 251, 272, 272, 272, 327, 327, 327, 353, 353, 405, 405, 405, 429, 452, 452, 452, 504, 504, 521, 521, 521, 542, 582, 582, 591, 591, 591, 618, 618, 618, 666, 666, 666, 696]}, "(ζ, ζ, 0)": {"ζ = 0": [0, 0, 0, 119, 119, 119, 132, 132, 132, 132, 138, 153, 167, 167, 168, 195, 195, 195, 219, 219, 219, 254, 254, 263, 264, 264, 277, 296, 296, 311, 311, 313, 342, 342, 375, 405, 405, 405, 410, 487, 487, 498, 500, 500, 503, 503, 503, 504, 558, 569, 569, 586, 604, 604, 636, 636, 677, 677, 677, 692], "ζ = 1/4*": [54, 59, 102, 120, 122, 127, 128, 132, 138, 143, 150, 164, 166, 167, 172, 185, 192, 197, 216, 218, 219, 249, 251, 254, 257, 258, 270, 294, 297, 304, 312, 319, 332, 336, 369, 405, 412, 412, 417, 474, 474, 488, 488, 501, 506, 518, 526, 532, 562, 567, 571, 578, 588, 603, 622, 628, 680, 682, 686, 692], "ζ = 1/2": [95, 96, 105, 108, 125, 128, 135, 147, 151, 160, 160, 163, 170, 184, 187, 194, 196, 196, 197, 211, 217, 233, 236, 241, 244, 254, 270, 294, 299, 300, 310, 322, 322, 332, 362, 406, 414, 418, 432, 462, 465, 482, 485, 494, 519, 535, 543, 543, 565, 566, 567, 569, 588, 593, 607, 617, 684, 686, 691, 694]}, "(ζ, ζ, ζ)": {"ζ = 0": [0, 0, 0, 119, 119, 119, 132, 132, 132, 132, 138, 153, 167, 167, 168, 195, 195, 195, 219, 219, 219, 254, 254, 263, 264, 264, 277, 296, 296, 311, 311, 313, 342, 342, 375, 405, 405, 405, 410, 487, 487, 498, 500, 500, 503, 503, 503, 504, 558, 569, 569, 586, 604, 604, 636, 636, 677, 677, 677, 692], "ζ = 1/2*": [121, 121, 121, 123, 123, 127, 127, 127, 142, 142, 142, 169, 191, 191, 191, 199, 199, 199, 212, 212, 212, 223, 235, 235, 256, 256, 256, 290, 290, 290, 309, 309, 345, 345, 345, 412, 430, 430, 430, 468, 468, 468, 492, 496, 496, 538, 538, 538, 579, 579, 580, 580, 580, 588, 588, 588, 680, 697, 697, 697], "ζ = 1": [110, 110, 110, 121, 121, 121, 148, 148, 148, 150, 150, 150, 185, 185, 185, 200, 200, 200, 214, 214, 214, 240, 242, 242, 251, 251, 251, 272, 272, 272, 327, 327, 327, 353, 353, 405, 405, 405, 429, 452, 452, 452, 504, 504, 521, 521, 521, 542, 582, 582, 591, 591, 591, 618, 618, 618, 666, 666, 666, 696]}}, "density_of_states": {"bin_width_cm-1": 40, "percent_of_modes": [0, 1, 5, 12, 11, 8, 8, 7, 5, 1, 7, 4, 7, 5, 9, 4, 2, 5]}, "mean_frequency_cm-1": 349, "mean_frequency_by_element_cm-1": {"Sr": 149, "Cu": 211, "Sn": 214, "O": 446}, "debye_temperature_of_the_mean_frequency_K": 670, "widest_gap_cm-1": 30, "branch_groups": [{"branches": 35, "range_cm-1": [0, 375], "kinetic_energy_percent": {"O": 35, "Sn": 32, "Cu": 24}}, {"branches": 4, "range_cm-1": [401, 432], "kinetic_energy_percent": {"O": 93}}, {"branches": 17, "range_cm-1": [452, 636], "kinetic_energy_percent": {"O": 94}}, {"branches": 4, "range_cm-1": [666, 697], "kinetic_energy_percent": {"O": 96}}], "zero_point_energy_meV_per_atom": 64.9, "vibrational_free_energy_meV_per_atom": {"50 K": 65, "100 K": 64, "200 K": 55, "298 K": 39, "600 K": -47, "1000 K": -216}, "vibrational_entropy_J_per_K_mol_atoms": {"50 K": 0.9, "100 K": 4.2, "200 K": 12.2, "298 K": 19.2, "600 K": 34.3, "1000 K": 46.4}, "isochoric_heat_capacity_J_per_K_mol_atoms": {"50 K": 2.4, "100 K": 7.8, "200 K": 15.4, "298 K": 19.3, "600 K": 23.2, "1000 K": 24.3}, "isochoric_specific_heat_at_298_K_J_per_g_K": 0.408, "mean_on_site_force_constant_N_per_m": {"Sr": 128, "Cu": 204, "Sn": 407, "O": 212}, "rms_displacement_along_one_axis_at_298_K_Å": {"Sr": 0.07, "Cu": 0.068, "Sn": 0.053, "O": 0.074}, "rms_displacement_along_one_axis_at_0_K_Å": {"Sr": 0.037, "Cu": 0.039, "Sn": 0.029, "O": 0.054}}, "structure": {"cell": {"a": 7.695}, "sites": [["Sr", "2a", 0, 0, 0], ["Cu", "6b", 0, 0.5, 0.5], ["Sn", "8c", 0.25, 0.25, 0.25], ["O", "24g", 0, 0.1726, 0.3097]], "relaxed_in": "r²SCAN", "starting_structure": "a calculated one from the Materials Project"}, "ground_state": {"method": "r²SCAN", "program": "dft", "energy_above_hull_meV_per_atom": 23, "magnetic_order": "ferromagnetic"}, "notes_on_the_results": {"notes": ["The zone's boundary is listed only where a wave doubles the cell. The softest mode there has 60% of its kinetic energy on Sn, 17% on O and 14% on Sr, and moves the atoms mostly across the wavevector. Sn moves furthest.", "The forces are those of its calculated ferromagnetic order at 0 K.", "The remaining notes are on the crystal's structure and ground state.", "Without a U, the gap in r²SCAN of a compound with moments on an open d shell can be several times too narrow."]}, "run_times": {"this_property": ["r²SCAN single point (20 atoms, 128 k-points, spin-polarised): 26 s on 4 vCPUs (AMD EPYC).", "r²SCAN single point, 28 runs (spin-polarised): from 30 s (20 atoms, 128 k-points) to 2.0 min (40 atoms, 64 k-points) on 16 vCPUs (AMD EPYC), summing to 33 min.", "PBEsol+U single point, 5 runs (20 atoms, spin-polarised): from 7 s (4×4×4 k-mesh) to 51 s (6×6×6 k-mesh) on 4 vCPUs, summing to 92 s.", "PBEsol+U search for the lowest filling of the orbitals, 2 runs (20 atoms, 3×3×3 k-mesh, spin-polarised, light settings): 7 to 11 s each on 4 vCPUs (AMD EPYC).", "PBEsol+U relaxation (20 atoms, 4×4×4 k-mesh, spin-polarised, 5 steps): 46 s on 4 vCPUs (Intel Xeon).", "PBEsol+U single point with band energies (20 atoms, 6×6×6 k-mesh, bands at 22 k-points, spin-polarised): 9 s on 16 vCPUs (AMD EPYC).", "PBEsol+U single point with band energies (20 atoms, 6×6×6 k-mesh, bands at 2 k-points, spin-polarised): 17 s on 4 vCPUs (AMD EPYC).", "PBEsol+U DFPT permittivity and Born charges with their ground state (20 atoms, 4×4×4 k-mesh, 6×6×6 k-mesh for the field's response in a reduced basis, spin-polarised): 3.2 min on 16 vCPUs (AMD EPYC).", "phonopy, phonon spectrum and thermal properties from given force constants (20 atoms): 2 s on 4 vCPUs (AMD EPYC).", "phonopy, phonon density of states from given force constants (20 atoms): 2 s on 4 vCPUs (AMD EPYC).", "phonopy, phonon dispersion from given force constants (20 atoms): 2 s on 4 vCPUs (AMD EPYC).", "Together these used 9.8 vCPU-hours."]}}